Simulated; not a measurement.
{"formula": "Mn4GaAl5", "space_group": "C2/m", "property": "magnetocrystalline anisotropy and orbital moments", "method": {"name": "r²SCAN with spin–orbit coupling, in the projected form, by second variation, summed by tetrahedra, without the spins' canting", "program": "dft", "known_error": "On 20 ferromagnetic metals in our tests, given their measured structures and orders, it had the measured easy direction for 16 and the anisotropy constant within a factor of two for 10, but another order can reverse its sign. r²SCAN has no unique form for spins that can tilt. On 60 random magnets with small cells, in the DFT code but with smearing, older PAW data and coarser k-meshes, the spin–orbit part in its multicollinear form, which we trust less, differed from the projected form's by a median of 21%, and had the other sign for 6."}, "notes": ["The anisotropy field is 2K/M, the magnetic hardness is √(K/μ₀M²), and the bound on the energy product is for a coercivity as large as that field.", "The anisotropy is for 0 K, and includes the dipolar energy. We haven't tested the orbital moments against measurements.", "An element's sites are numbered as they come in the structure.", "The remaining notes are on the crystal's structure and ground state.", "r²SCAN can give a metal moments that are too large, or that the real one lacks, and can choose the wrong order.", "r²SCAN's large moments on Mn made several metals' volumes over 5% too large in our tests."], "structure": {"cell": {"a": 13.58, "b": 4.027, "c": 6.226, "beta": 117.3}, "sites": [["Mn", "4i", 0.1741, 0, 0.9243], ["Mn", "4i", 0.4837, 0, 0.2291], ["Ga", "2a", 0, 0, 0], ["Al", "2c", 0, 0, 0.5], ["Al", "4i", 0.3274, 0, 0.7882], ["Al", "4i", 0.3317, 0, 0.3653]], "relaxed_in": "r²SCAN", "starting_structure": "a calculated one from the Alexandria database"}, "values": {"anisotropy_constant_MJ_per_m3": 0.062, "anisotropy_energy_meV_per_magnetic_atom": 0.015, "easy_axis": "[−0.06 0 1]", "hard_axis": "[0.83 0 1]", "direction_is_clear_of_the_k_point_error": true, "anisotropy_field_T": 0.18, "magnetic_hardness_parameter": 0.32, "bound_on_the_energy_product_kJ_per_m3": 99, "spin_magnetisation_T": 0.88, "orbital_moments_μB": {"spins along [−0.06 0 1]": {"Mn1": 0.017, "Mn2": 0.015}, "spins along b": {"Mn1": 0.014, "Mn2": 0.018}}}, "ground_state": {"method": "r²SCAN", "program": "dft", "energy_above_hull_meV_per_atom": 67, "magnetic_order": "ferromagnetic"}, "notes_on_the_results": {"notes": ["Spin–orbit coupling is added to the collinear state by second variation. In r²SCAN the spin moments within atomic spheres are Mn1 2.99, Mn2 3.05, Ga −0.09, Al1 −0.10, Al2 −0.10, Al3 −0.10 μB.", "The easiest direction is [−0.06 0 1]. Spins along b cost 0.0146 meV per magnetic atom more, and along [0.83 0 1], the hardest, 0.0275. The barrier between the first two is K = 0.062 MJ/m³, to within about 0.009 from the k-points and how they are summed.", "In meV per magnetic atom, the energy along b less that along [−0.06 0 1] is made of +0.060 from spin–orbit coupling in second variation with smearing, −0.002 from removing the smearing and −0.043 from the dipolar fields between the atoms (without a sample's shape). Half the change in each element's spin–orbit energy is Mn +0.058, Ga +0.000, Al +0.001. That splits what two elements cause together equally between them, and would add up to the first part if second order were exact.", "Orbital moments are means over a site's atoms, projected on orthogonalised (Löwdin) atomic orbitals, in second variation, and positive where parallel to the atom's spin.", "The dipolar part is summed over the spin density of the run without spin–orbit coupling. It leaves out each atom's field on itself, taking an atom to be all the points that lie nearest to it.", "In its projected form, r²SCAN sees the spin density only along the direction that is being tested, so a tilt of the spins away from that direction has no exchange field. Symmetry lets the spins cant when they lie along some of these directions. The projected form leaves out the energy of that canting, which can exceed the whole anisotropy, and reverse its sign.", "The finest k-mesh has 1,944 points. The directions' energies are summed on it by tetrahedra, which have no smearing but converge more slowly with the k-mesh. The density, the spin and orbital moments and the elements' shares have a Gaussian smearing of 0.1 eV. The PAW data and the cutoff, of 528 eV, are the defaults of the DFT code."]}, "run_times": {"this_property": ["r²SCAN single point (10 atoms, 243 k-points, spin-polarised): 22 s on 4 vCPUs (Intel Xeon).", "NumPy and SciPy, dipolar sum over the spin density: 4 s on 4 vCPUs (Intel Xeon).", "r²SCAN single point with force-theorem magnetic anisotropy, continued from the converged state (10 atoms, 243 k-points, 1,944-point k-mesh for the non-self-consistent bands, spin-polarised): 3.8 min on 4 vCPUs (Intel Xeon).", "Together these used 17 vCPU-minutes."]}}